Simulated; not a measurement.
{"formula": "BaLaCuS3", "space_group": "Pnma", "property": "large polarons", "method": {"name": "r²SCAN, by Fröhlich's model and Feynman's solution of it, from the band masses, the Born charges and the vibrations at Γ", "program": "dft", "known_error": "In our tests on six simple semiconductors and halides, the electrons' coupling lay within 20% of the value that follows from measurements in five (listed by Devreese, arXiv:cond-mat/0004497) and was half of it in CuCl (whose measured phonon we took from memory), and holes, edges of d or f bands and compounds of Pb, Bi or Po weren't tested."}, "notes": ["Masses are in electron masses, at the polar phonons' energy from each band edge, and α is the Fröhlich coupling. The model leaves out short-range forces, which can trap a carrier whatever its α.", "The remaining notes are on the crystal's structure and ground state.", "r²SCAN puts Cu's and Ag's filled d levels too high, so such a compound's gap is typically 0.6 to 1.1 eV too narrow, and can close."], "caution": "Some of these results are doubtful; see the notes after them.", "values": {"electron_frohlich_coupling": 1.89, "electron_polaron_binding_meV": 61, "electron_polaron_mass_m_e": 1.4, "hole_frohlich_coupling": 2.04, "hole_polaron_binding_meV": 66, "hole_polaron_mass_m_e": 2.1, "mean_longitudinal_polar_phonon_meV": 31}, "structure": {"cell": {"a": 11.365, "b": 4.244, "c": 11.833}, "sites": [["Ba", "4c", 0.183, 0.25, 0.0086], ["La", "4c", 0.011, 0.25, 0.6814], ["Cu", "4c", 0.2533, 0.25, 0.2918], ["S", "4c", 0.1124, 0.25, 0.4402], ["S", "4c", 0.2747, 0.25, 0.7055], ["S", "4c", 0.4483, 0.25, 0.3497]], "relaxed_in": "r²SCAN", "starting_structure": "a calculated one from the Materials Project"}, "ground_state": {"method": "r²SCAN", "program": "dft", "energy_above_hull_meV_per_atom": 0, "magnetic_order": "none"}, "notes_on_the_results": {"notes": ["ε∞ is 6.64 and ε₀ is 16.1, and 1/ε∞ − 1/ε₀, as a mean over directions, is 0.0885. The longitudinal polar modes that screen most lie between 29 and 36 meV.", "Electrons, at Γ: the conductivity mass is 0.92, and α uses ⟨√m⟩² = 1.0. Summed over the polar modes, α is 1.89, and with a mean phonon of 31 meV the length √(ħ/2mω) is 10.9 Å. The polaron is bound by 60.9 meV, and its mass is 1.4. With the band's anisotropy, the coupling is taken to add to the polaron's mass as α = 2.16 would in a round band. By direction and band, the masses run from about 0.49 to 2.3 or more, so one mass stands for them only roughly.", "Holes, at Γ: the conductivity mass is 1.3, and α uses ⟨√m⟩² = 1.2. Summed over the polar modes, α is 2.04, and with a mean phonon of 31 meV the length √(ħ/2mω) is 9.9 Å. The polaron is bound by 66.1 meV, and its mass is 2.1. With the band's anisotropy, the coupling is taken to add to the polaron's mass as α = 2.42 would in a round band.", "With so narrow a calculated gap, ε∞ and a light band's mass can be far off, and the polarons' values with them."]}, "run_times": {"this_property": ["r²SCAN DFPT Γ-point phonons, permittivity and Born charges with their ground state (24 atoms, 40 k-points, further k-points of its own for the field's response): 3.1 min on 16 vCPUs (AMD EPYC).", "r²SCAN single point with band energies (24 atoms, 20 k-points, bands at 56 k-points): 25 s on 16 vCPUs (AMD EPYC).", "Together these used 56 vCPU-minutes."]}}